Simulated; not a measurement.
{"formula": "ScMg2Cu", "space_group": "Cmcm", "property": "plasma frequency and Fermi velocity", "method": {"name": "r²SCAN", "program": "The DFT code and BoltzTraP2 26.3.1", "known_error": "In our tests on 28 metals, its plasma frequencies missed the measured ones by 13% in the median and were mostly too high, most of all in the magnets Fe and FeSn, at 1.7 and 2.6 times the measured."}, "notes": ["BoltzTraP2 interpolated the bands from 599 irreducible k-points. The sums over the Fermi surface are at 300 K, without spin–orbit coupling. The plasma frequency is Drude's, unscreened. All electrons are taken to have one mean free path λ, which isn't calculated. Correlations that make electrons heavier are left out."], "caution": "The crystal's structure or ground state is in some doubt; see the notes after the results.", "values": {"plasma_frequency_eV": 3.85, "rms_fermi_velocity_1e5_m_per_s": 4.08, "resistivity_times_mean_free_path_1e-16_ohm_m2": 14.5, "lowest_plasma_frequency_eV": 3.8, "highest_plasma_frequency_eV": 3.94, "resistivity_times_mean_free_path_along_best_axis_1e-16_ohm_m2": 13.7, "resistivity_times_mean_free_path_along_worst_axis_1e-16_ohm_m2": 15.0}, "structure": {"cell": {"a": 3.581, "b": 10.376, "c": 8.449}, "sites": [["Sc", "4c", 0, 0.062, 0.25], ["Mg", "8f", 0, 0.3588, 0.0517], ["Cu", "4c", 0, 0.757, 0.25]], "relaxed_in": "r²SCAN", "starting_structure": "a calculated one from the Alexandria database"}, "ground_state": {"method": "r²SCAN", "program": "dft", "energy_above_hull_meV_per_atom": 36, "magnetic_order": "none"}, "notes_on_the_results": {"notes": ["The plasma frequency is 3.94 eV along c, 3.80 along a and 3.80 along b, with a root mean square of 3.85. On their own k-mesh, these sums have 0.67 states per eV and atom at the Fermi level.", "The resistivity times λ is 13.7 × 10⁻¹⁶ Ω m² along c, 14.7 along b and 15.0 along a, with a harmonic mean of 14.5.", "The remaining notes are on the crystal's structure and ground state.", "Another structure of this formula, one from Alexandria in space group I4/mmm, lies 19 meV per atom below the crystal."]}, "run_times": {"this_property": ["r²SCAN single point with band energies (8 atoms, 288 k-points, bands at 96 k-points): 18 s on 4 vCPUs (Intel Xeon).", "r²SCAN single point with band energies, 4 runs (8 atoms, 288 k-points): from 7 s to 12 s (both of those: bands at 320 k-points) on 16 vCPUs (AMD EPYC), summing to 39 s.", "BoltzTraP2, band interpolation and Boltzmann transport, 3 runs (8 atoms, 7 bands): from 5 s (238 irreducible k-points) to 7 s (599 irreducible k-points) on 4 vCPUs (AMD EPYC), summing to 18 s.", "Together these used 13 vCPU-minutes."]}}